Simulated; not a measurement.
{"formula": "VMoIrPt", "space_group": "Pmmm", "property": "Bader charges", "method": {"name": "r²SCAN, with Bader's analysis of the density", "program": "our DFT code", "known_error": "In our tests on over 100 crystals, our DFT code's and VASP's mean charges of an element differed by 0.01 e in the median, and by about 0.3 e at most, in perchlorates, where our DFT code's match a calculation with all the electrons."}, "notes": ["A Bader charge is not an oxidation state: in a salt it's usually smaller, and in an alloy it also counts how the atoms share the space.", "Our own script averages the atoms' charges, and gives any maximum of the density on a bond between two like atoms of a non-metal or metalloid to those atoms.", "Electrons between the atoms, as in an electride, count as an atom's unless the density has a maximum there.", "The values leave out spin–orbit coupling."], "values": {"mean_charges_e": {"V": 1.19, "Mo": 0.76, "Ir": -0.9, "Pt": -1.04}, "mean_basin_volumes_Å3": {"V": 9.3, "Mo": 13.2, "Ir": 17.4, "Pt": 17.5}}, "structure": {"cell": {"a": 3.823, "b": 3.859, "c": 3.896}, "sites": [["V", "1a", 0, 0, 0], ["Mo", "1f", 0.5, 0.5, 0], ["Ir", "1g", 0, 0.5, 0.5], ["Pt", "1d", 0.5, 0, 0.5]], "relaxed_in": "r²SCAN", "starting_structure": "a calculated one from the Alexandria database"}, "ground_state": {"method": "r²SCAN", "program": "our DFT code", "energy_above_hull_meV_per_atom": 51, "magnetic_order": "none"}, "run_times": {"this_property": ["Our DFT code, r²SCAN single point with Bader charges (4 atoms, 3,456 k-points): 34 s on 4 vCPUs (AMD EPYC)."]}}